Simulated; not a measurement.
{"material": "Ru(0001) on C-ended MoC(0001) (tungsten carbide structure)", "family": "metal films on conducting carbides and nitrides", "design": {"metal": "Ru(0001)", "substrate": "MoC(0001):C"}, "interface": "Ru(0001) on C-ended MoC(0001) (tungsten carbide structure)", "metal_structure": "hcp", "model": "A clean film on a clean face, at 0 K. It is strained to a common cell with at least six of its atoms to a layer, and never to a smaller one or a multiple of that, even where the two lattices match, so it usually meets the face at many different sites. The work of adhesion is the work to part them, or twice the metal's surface energy if that is less. The contact angle follows from it by the Young–Dupré equation.", "method": "r²SCAN+rVV10 with PAW at 450 eV, in the DFT code. The learned potential PET-MAD searched for the face's reconstruction and the film's placing, and DFT relaxed the lowest that it found, with the ceramic's lower half held and the film's outer layers rigid. There is no dipole correction. Each material's crystal and surface energy, and an insulator's band edges, were calculated once beforehand, and aren't among this design's timed runs.", "check_against_measurements": {"summary": "The work of adhesion was compared with published wetting, mostly read at second hand (Samsonov 1980, Xiao 1996, Nicholas 1998, Frage 2002, and others). Nearly all is of liquid drops, whose works were divided by 0.78, the median ratio of the liquids' measured tensions to the calculated surface energies. Only six pairs on these crystals were scored, too few for a verdict. Changes between Ag, Cu, Co and Ni on TiN were 0.89 J/m² off, against 1.68 for predicting none. The one change of substrate was 2.7 J/m² off, against a single doubtful angle for Co on ZrN, so the least change is supported only for a change of metal. On TiN and TiC, Ag, Cu, Co and Sn came out 0.5 to 1.2 J/m² too high. Pairs that reacted in the laboratory or were disputed were left out, though some are allowed here, such as Co on TiC. The angle was not scored, and the height is unchecked. Those six are all on the rock salt structure. Two that were found later, Cu on Mo₂C and Ag on Ti₂SnC, were missed by 0.1 and 0.2 J/m². The second was calculated to wet fully, so its value is just twice silver's surface energy. The other structures are unchecked, as are films of Sb, Bi and compounds.", "properties": {"work of adhesion": {"bar": "missed, with an error in a change of 1.30 J/m² where at most 0.45 was allowed, on 4 independent changes where 8 were needed", "least_change_taken_as_resolved": "1.5 J/m²"}}}, "known_limit": "The work to part is the strained film's, while the metal's surface energy is the unstrained one. The contact angle, the cap on the work of adhesion and any interface energy therefore mix the two, and may be biased where the strain changes the film's area by over 5%, as it does in this cell. The size of that bias wasn't calculated.", "warnings": ["This face's ending names its highest atoms, or an ionic crystal's highest cation, which needn't make up its whole outer plane."], "work_of_adhesion_J_per_m2": 6.48, "work_to_part_J_per_m2": 6.78, "work_to_part_before_sides_relax_J_per_m2": 8.43, "work_to_part_by_PET_MAD_J_per_m2": 6.69, "given_back_as_sides_relax_J_per_m2": {"film": 0.41, "ceramic": 1.24}, "contact_angle_degrees": 0, "metal_surface_energy_J_per_m2": 3.24, "ceramic_surface_energy_mean_of_both_faces_J_per_m2": 5.04, "first_layer_above_highest_ceramic_atom_angstrom": 1.37, "first_layer_to_nearest_ceramic_atom": {"Ru–Mo": {"least_angstrom": 2.74, "mean_angstrom": 3.0, "film_atoms": 13, "film_atoms_near_the_least": 10, "near_means_within_angstrom": 0.35}, "Ru–C": {"least_angstrom": 1.89, "mean_angstrom": 1.96, "film_atoms": 13, "film_atoms_near_the_least": 13, "near_means_within_angstrom": 0.35}}, "in_the_top_angstrom_of_a_cell_of_the_bare_face": "1 C", "area_angstrom2": 87.8, "film_principal_strains": [0.0357, 0.0357], "angle_as_laid_between_film_shortest_in_plane_bond_and_face_shortest_repeat_degrees": 16.1, "k_mesh": [3, 3, 1], "crystals": ["MoC is indexed in P-6m2, with a = 2.906 Å, c = 2.815 Å, as DFT relaxed it. It started from the Materials Project's entry mp-2305, which PET-MAD relaxed first."], "structure_relaxed_by_PET_MAD": {"cell_angstrom": [[-8.718, -5.033, 0.0], [0.0, -10.067, 0.0], [0.0, 0.0, 25.813]], "elements": ["Mo", "Mo", "Mo", "Mo", "Mo", "Mo", "Mo", "Mo", "Mo", "Mo", "Mo", "Mo", "C", "C", "C", "C", "C", "C", "C", "C", "C", "C", "C", "C", "Mo", "Mo", "Mo", "Mo", "Mo", "Mo", "Mo", "Mo", "Mo", "Mo", "Mo", "Mo", "C", "C", "C", "C", "C", "C", "C", "C", "C", "C", "C", "C", "Mo", "Mo", "Mo", "Mo", "Mo", "Mo", "Mo", "Mo", "Mo", "Mo", "Mo", "Mo", "C", "C", "C", "C", "C", "C", "C", "C", "C", "C", "C", "C", "Ru", "Ru", "Ru", "Ru", "Ru", "Ru", "Ru", "Ru", "Ru", "Ru", "Ru", "Ru", "Ru", "Ru", "Ru", "Ru", "Ru", "Ru", "Ru", "Ru", "Ru", "Ru", "Ru", "Ru", "Ru", "Ru", "Ru", "Ru", "Ru", "Ru", "Ru", "Ru", "Ru", "Ru", "Ru", "Ru", "Ru", "Ru", "Ru", "Ru", "Ru", "Ru", "Ru", "Ru", "Ru", "Ru", "Ru", "Ru", "Ru", "Ru", "Ru", "Ru"], "positions_angstrom": [[-7.265, -12.583, 5.5], [-5.812, -10.066, 5.5], [-7.265, -7.55, 5.5], [-2.906, -10.066, 5.5], [-4.359, -7.55, 5.5], [-5.812, -5.033, 5.5], [-1.453, -7.55, 5.5], [-2.906, -5.033, 5.5], [-4.359, -2.516, 5.5], [-8.718, -10.066, 5.5], [-1.453, -2.516, 5.5], [-8.718, -5.033, 5.5], [-7.265, -10.905, 6.826], [-5.812, -8.389, 6.826], [-7.265, -5.872, 6.826], [-2.906, -8.389, 6.826], [-4.359, -5.872, 6.826], [-5.812, -3.356, 6.826], [-1.453, -5.872, 6.826], [-2.906, -3.356, 6.826], [-4.359, -10.905, 6.826], [-8.718, -8.389, 6.826], [-1.453, -0.839, 6.826], [-8.718, -13.422, 6.826], [-7.265, -12.583, 8.279], [-5.812, -10.067, 8.279], [-7.265, -7.55, 8.279], [-2.906, -10.067, 8.279], [-4.359, -7.55, 8.279], [-5.812, -5.033, 8.279], [-1.453, -7.55, 8.279], [-2.906, -5.033, 8.279], [-4.359, -2.517, 8.279], [0.0, -5.033, 8.279], [-1.453, -2.517, 8.279], [0.0, 0.0, 8.279], [-7.242, -10.918, 9.704], [-5.812, -8.379, 9.67], [-7.266, -5.837, 9.673], [-2.912, -8.394, 9.67], [-4.348, -5.876, 9.669], [-5.834, -3.367, 9.703], [-1.423, -5.886, 9.673], [-2.91, -3.363, 9.658], [-4.385, -10.923, 9.673], [0.011, -3.354, 9.659], [-1.458, -0.828, 9.66], [0.001, -8.362, 9.704], [-7.264, -12.582, 11.175], [-5.819, -10.035, 11.128], [-7.246, -7.48, 11.104], [-2.972, -10.086, 11.105], [-4.358, -7.55, 11.101], [-5.778, -5.04, 11.128], [-1.475, -7.571, 11.129], [-2.854, -5.081, 11.104], [-4.382, -2.559, 11.127], [-8.665, -10.063, 11.129], [-1.451, -2.515, 11.101], [-8.741, -4.988, 11.127], [-7.053, -10.887, 12.61], [-5.84, -8.212, 12.504], [-7.317, -5.752, 12.405], [-3.042, -8.501, 12.502], [-4.191, -5.934, 12.504], [-5.904, -3.543, 12.611], [-1.322, -5.88, 12.406], [-2.878, -3.438, 12.303], [-4.431, -11.012, 12.406], [-8.656, -8.317, 12.306], [-1.536, -0.82, 12.304], [-8.837, -13.244, 12.612], [-5.618, -12.088, 13.819], [-7.658, -14.254, 13.817], [-6.991, -16.989, 13.939], [-6.349, -19.554, 13.993], [-9.735, -16.081, 14.104], [-9.065, -18.763, 14.102], [-8.511, -21.471, 13.822], [-11.715, -18.005, 14.104], [-11.218, -20.684, 13.941], [-10.402, -23.402, 13.993], [-13.758, -19.951, 13.992], [-13.076, -22.648, 13.858], [-12.31, -15.169, 13.943], [-6.844, -21.154, 16.076], [-8.77, -12.97, 16.076], [-8.097, -15.665, 16.096], [-7.483, -18.417, 16.105], [-10.824, -14.891, 16.105], [-10.17, -17.619, 16.133], [-9.516, -20.39, 16.098], [-12.899, -16.8, 16.097], [-12.205, -19.546, 16.106], [-11.521, -22.248, 16.077], [-6.178, -13.698, 16.077], [-5.484, -16.472, 16.076], [-13.507, -24.198, 16.078], [-5.698, -12.197, 18.186], [-7.71, -14.133, 18.186], [-7.039, -16.844, 18.186], [-6.368, -19.554, 18.186], [-9.722, -16.069, 18.186], [-9.051, -18.779, 18.186], [-8.38, -21.49, 18.186], [-11.733, -18.005, 18.186], [-11.063, -20.715, 18.186], [-10.392, -23.425, 18.186], [-13.745, -19.941, 18.186], [-13.075, -22.651, 18.186], [-12.404, -15.295, 18.186], [-6.816, -21.102, 20.313], [-8.827, -12.972, 20.313], [-8.157, -15.682, 20.313], [-7.486, -18.392, 20.313], [-10.839, -14.908, 20.313], [-10.169, -17.618, 20.313], [-9.498, -20.328, 20.313], [-12.851, -16.844, 20.313], [-12.18, -19.554, 20.313], [-11.51, -22.264, 20.313], [-6.145, -13.746, 20.313], [-5.474, -16.456, 20.313], [-13.522, -24.2, 20.313]]}, "structure_relaxed_by_DFT": {"cell_angstrom": [[-8.718, -5.033, 0.0], [0.0, -10.067, 0.0], [0.0, 0.0, 25.813]], "elements": ["Mo", "Mo", "Mo", "Mo", "Mo", "Mo", "Mo", "Mo", "Mo", "Mo", "Mo", "Mo", "C", "C", "C", "C", "C", "C", "C", "C", "C", "C", "C", "C", "Mo", "Mo", "Mo", "Mo", "Mo", "Mo", "Mo", "Mo", "Mo", "Mo", "Mo", "Mo", "C", "C", "C", "C", "C", "C", "C", "C", "C", "C", "C", "C", "Mo", "Mo", "Mo", "Mo", "Mo", "Mo", "Mo", "Mo", "Mo", "Mo", "Mo", "Mo", "C", "C", "C", "C", "C", "C", "C", "C", "C", "C", "C", "C", "Ru", "Ru", "Ru", "Ru", "Ru", "Ru", "Ru", "Ru", "Ru", "Ru", "Ru", "Ru", "Ru", "Ru", "Ru", "Ru", "Ru", "Ru", "Ru", "Ru", "Ru", "Ru", "Ru", "Ru", "Ru", "Ru", "Ru", "Ru", "Ru", "Ru", "Ru", "Ru", "Ru", "Ru", "Ru", "Ru", "Ru", "Ru", "Ru", "Ru", "Ru", "Ru", "Ru", "Ru", "Ru", "Ru", "Ru", "Ru", "Ru", "Ru", "Ru", "Ru"], "positions_angstrom": [[-7.265, -12.583, 5.5], [-5.812, -10.066, 5.5], [-7.265, -7.55, 5.5], [-2.906, -10.066, 5.5], [-4.359, -7.55, 5.5], [-5.812, -5.033, 5.5], [-1.453, -7.55, 5.5], [-2.906, -5.033, 5.5], [-4.359, -2.516, 5.5], [-8.718, -10.066, 5.5], [-1.453, -2.516, 5.5], [-8.718, -5.033, 5.5], [-7.265, -10.905, 6.826], [-5.812, -8.389, 6.826], [-7.265, -5.872, 6.826], [-2.906, -8.389, 6.826], [-4.359, -5.872, 6.826], [-5.812, -3.356, 6.826], [-1.453, -5.872, 6.826], [-2.906, -3.356, 6.826], [-4.359, -10.905, 6.826], [-8.718, -8.389, 6.826], [-1.453, -0.839, 6.826], [-8.718, -13.422, 6.826], [-7.265, -12.583, 8.279], [-5.812, -10.067, 8.279], [-7.265, -7.55, 8.279], [-2.906, -10.067, 8.279], [-4.359, -7.55, 8.279], [-5.812, -5.033, 8.279], [-1.453, -7.55, 8.279], [-2.906, -5.033, 8.279], [-4.359, -2.517, 8.279], [0.0, -5.033, 8.279], [-1.453, -2.517, 8.279], [0.0, 0.0, 8.279], [-7.25, -10.92, 9.676], [-5.81, -8.386, 9.659], [-7.265, -5.848, 9.653], [-2.909, -8.389, 9.659], [-4.357, -5.875, 9.659], [-5.832, -3.362, 9.676], [-1.433, -5.884, 9.653], [-2.909, -3.357, 9.645], [-4.379, -10.917, 9.653], [0.003, -3.357, 9.645], [-1.453, -0.836, 9.645], [0.005, -8.368, 9.676], [-7.265, -12.583, 11.165], [-5.815, -10.042, 11.119], [-7.248, -7.488, 11.084], [-2.968, -10.083, 11.084], [-4.359, -7.55, 11.088], [-5.789, -5.043, 11.119], [-1.472, -7.565, 11.119], [-2.861, -5.078, 11.084], [-4.382, -2.553, 11.111], [-8.675, -10.069, 11.112], [-1.453, -2.517, 11.119], [-8.737, -4.995, 11.112], [-7.109, -10.87, 12.546], [-5.824, -8.246, 12.474], [-7.329, -5.786, 12.37], [-3.024, -8.471, 12.474], [-4.228, -5.933, 12.474], [-5.859, -3.508, 12.546], [-1.346, -5.859, 12.37], [-2.903, -3.44, 12.246], [-4.401, -11.005, 12.37], [-8.645, -8.343, 12.246], [-1.528, -0.798, 12.246], [-8.826, -13.305, 12.546], [-5.63, -12.071, 13.775], [-7.638, -14.255, 13.775], [-6.995, -17.0, 13.916], [-6.379, -19.555, 13.955], [-9.716, -16.09, 14.046], [-9.076, -18.774, 14.046], [-8.526, -21.491, 13.775], [-11.72, -17.986, 14.047], [-11.225, -20.675, 13.916], [-10.388, -23.431, 13.955], [-13.744, -19.931, 13.956], [-13.077, -22.65, 13.832], [-12.292, -15.175, 13.916], [-6.841, -21.154, 16.045], [-8.772, -12.965, 16.045], [-8.092, -15.661, 16.061], [-7.493, -18.428, 16.073], [-10.807, -14.892, 16.073], [-10.17, -17.617, 16.092], [-9.516, -20.394, 16.061], [-12.903, -16.795, 16.061], [-12.212, -19.531, 16.074], [-11.531, -22.256, 16.056], [-6.181, -13.698, 16.045], [-5.473, -16.475, 16.055], [-13.508, -24.186, 16.056], [-5.7, -12.196, 18.12], [-7.712, -14.132, 18.12], [-7.041, -16.842, 18.12], [-6.37, -19.553, 18.12], [-9.723, -16.068, 18.12], [-9.053, -18.778, 18.12], [-8.382, -21.489, 18.12], [-11.735, -18.004, 18.12], [-11.065, -20.714, 18.12], [-10.394, -23.424, 18.12], [-13.747, -19.94, 18.12], [-13.076, -22.65, 18.12], [-12.406, -15.294, 18.12], [-6.817, -21.101, 20.248], [-8.829, -12.971, 20.248], [-8.159, -15.681, 20.248], [-7.488, -18.391, 20.248], [-10.841, -14.907, 20.248], [-10.17, -17.617, 20.248], [-9.5, -20.327, 20.248], [-12.853, -16.842, 20.248], [-12.182, -19.553, 20.248], [-11.512, -22.263, 20.248], [-6.147, -13.745, 20.248], [-5.476, -16.455, 20.248], [-13.524, -24.199, 20.248]]}, "work_of_adhesion_is_capped": "The calculated work to part is larger than the metal's own work of cohesion, so the work of adhesion is the latter. The work to part is the interface's, and a margin of under about 0.1 J/m² doesn't settle which would break first.", "notes_on_the_results": {"warnings": ["The ceramic's top, from which the height is taken, is at its highest C, and 0.31 Å above the bare face's. Of the atoms in its outer 1 Å, 9 of 12 C have risen by 0.14 to 0.31 Å. The rest have kept their heights within 0.1 Å."]}, "run_times": ["search of a film's placings with PET-MAD (124 atoms): 128 s on 16 vCPUs (AMD EPYC).", "r²SCAN+rVV10 relaxation of a slab, 6 runs (52 to 124 atoms): 37 to 709 s each on 16 vCPUs (AMD EPYC)."]}